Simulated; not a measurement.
{"material": "amorphous W₆₂N₃₈", "nominal_atomic_percent": {"N": 38, "W": 62}, "how_its_cells_were_made": "The learned potential PET-MAD-S 1.6 cooled 6 melts of about 100 atoms (starting temperature 4000 to 4400 K) at 89 to 97 K/ps, with its pressure corrected to DFT's, to 45% of their starting temperature, and then to 300 K in a few ps. VASP, in r²SCAN at one k-point, without spin, then relaxed each glass's atoms and volume at 0 K. Springs keep nitrogen atoms from pairing while a cell is hot, so a real melt might lose that nitrogen as gas. So fast a quench leaves more disorder than a real glass has, and the composition may really crystallise or unmix.", "cell": "Number 5 of 6. One cell's values scatter about the glass's.", "atoms_in_the_cell": {"N": 38, "W": 62}, "structure": {"method": "A learned potential's quench, relaxed in r²SCAN by VASP.", "cubic_cell_side_angstrom": 10.901, "positions_angstrom": {"N": [[10.67, 5.56, 10.62], [1.45, 5.62, 6.81], [6.84, 4.32, 0.33], [6.43, 7.75, 7.28], [2.19, 1.24, 2.66], [1.34, 7.59, 8.52], [8.99, 8.58, 7.4], [0.33, 6.74, 2.45], [8.73, 0.45, 5.02], [4.22, 10.79, 1.09], [7.15, 10.14, 1.75], [6.04, 1.81, 5.51], [5.85, 8.07, 9.94], [8.7, 6.01, 6.21], [8.03, 2.47, 7.11], [2.51, 0.41, 6.28], [4.23, 2.59, 10.24], [4.91, 2.88, 2.38], [4.44, 5.51, 10.41], [5.82, 0.02, 4.02], [9.91, 3.16, 2.59], [6.74, 3.87, 4.37], [10.3, 8.48, 0.9], [2.35, 6.38, 0.88], [10.44, 0.79, 1.59], [7.66, 1.99, 2.24], [8.85, 5.47, 2.88], [0.05, 10.03, 8.89], [2.28, 4.99, 9.15], [3.37, 3.96, 6.83], [5.78, 5.09, 6.83], [1.89, 2.13, 8.11], [6.53, 0.77, 9.65], [3.66, 8.42, 1.9], [2.47, 3.7, 1.7], [1.6, 10.1, 0.48], [1.18, 2.27, 10.76], [9.05, 0.24, 10.47]], "W": [[8.82, 7.98, 5.38], [9.09, 10.07, 1.5], [0.21, 0.4, 10.53], [3.86, 2.54, 8.24], [4.57, 6.59, 1.33], [4.26, 3.96, 0.86], [1.45, 1.12, 4.64], [1.52, 4.26, 10.89], [0.78, 2.4, 1.89], [8.28, 10.33, 6.71], [6.5, 9.8, 8.87], [4.26, 8.98, 10.87], [2.63, 10.25, 2.49], [0.15, 3.64, 4.4], [6.83, 3.94, 7.98], [9.2, 7.06, 10.65], [7.85, 5.42, 4.48], [4.19, 5.28, 8.29], [10.73, 5.9, 5.76], [7.75, 9.91, 3.8], [9.85, 1.79, 6.21], [10.2, 4.86, 1.58], [2.56, 7.36, 6.75], [7.36, 5.83, 1.53], [1.92, 5.47, 2.62], [0.34, 5.54, 8.6], [3.15, 2.94, 3.53], [8.22, 6.79, 8.11], [6.11, 1.31, 7.38], [6.44, 7.45, 3.63], [2.43, 9.51, 5.24], [10.53, 10.06, 4.8], [1.25, 3.54, 6.77], [4.64, 0.61, 10.13], [6.27, 2.09, 3.52], [0.81, 0.51, 7.49], [8.63, 1.58, 8.89], [3.57, 7.6, 3.82], [4.29, 0.82, 5.28], [3.74, 10.47, 7.82], [9.32, 4.2, 7.18], [5.12, 4.96, 3.44], [6.92, 8.3, 0.78], [0.75, 7.73, 4.26], [6.38, 2.78, 10.13], [5.9, 9.41, 5.9], [9.28, 7.57, 2.61], [9.5, 1.33, 3.36], [5.3, 9.67, 2.52], [1.97, 9.38, 9.46], [5.0, 3.52, 5.72], [9.01, 9.32, 9.37], [2.69, 6.84, 9.91], [8.84, 4.46, 10.04], [0.07, 2.66, 9.04], [6.41, 5.98, 9.91], [4.65, 7.98, 8.24], [0.11, 8.65, 7.27], [2.76, 5.17, 5.16], [5.22, 6.7, 5.89], [9.0, 2.11, 0.77], [1.39, 8.19, 1.36]]}}, "density": {"method": "The volume that VASP's r²SCAN gave after the learned potential's quench.", "known_error": "Against 31 measured amorphous metals it was 3% high on average, and its root-mean-square error in a change was 9%.", "g_per_cm3": 15.3}, "resistivity": {"method": "Calculated by the Kubo–Greenwood formula, in r²SCAN without spin, by our plane-wave PAW DFT code, at 500 eV on a shifted 3×3×3 mesh. The formula's delta function is broadened to a half-width of 0.1 eV at 1/e of its height. The conductivity is averaged over the axes. The structure is VASP's relaxed one, with no thermal motion, so the temperature enters only by the Fermi function. Spin–orbit coupling, localisation beyond the cell, and a real sample's impurities, voids and surfaces are left out.", "known_error": "It narrowly missed our bar on 93 measured amorphous metals with under 40% of Mn, Fe and Co. It was about 10% low on average, and the root-mean-square error of the logarithm was 26% (32% among films), against 53% for one constant. By a split made afterwards, the 71 that are based on transition metals give 21% against 28%, with 83% of clearly different pairs in the right order, where our bar is 85%. All ten that measure over 300 µΩ cm came out at 0.4 to 0.7 of that. Only one of the 93 held nitrogen, and none was a boride or phosphide of an early transition metal.", "cautions": ["Some of these results are doubtful; see the notes after them."], "at_300_k_microohm_cm": 241.0, "at_other_broadenings_microohm_cm": {"0.05 eV": 270.0, "0.2 eV": 212.0, "0.4 eV": 199.0}, "notes_on_the_results": {"cautions": ["In this cell, the program found no broadening at which the conductivity is level at 300 K.", "The ten checked alloys that were calculated at over 200 µΩ cm came out at 0.5 to 1.4 of their measured values, and mostly too low."]}}, "density_of_states": {"method": "Our sums over the same levels, in r²SCAN without spin, by our plane-wave PAW DFT code, each broadened by exp(−x²/s²) with s = 0.15 eV, and counting both spins.", "known_error": "It wasn't checked against measurements. A measured Sommerfeld coefficient is larger than the bare one, by the electrons' coupling to vibrations and spins.", "at_the_fermi_level_per_ev_and_atom": 0.42}, "run_times": ["r²SCAN ground state and Kubo–Greenwood sums in our DFT code (100 atoms): 140 s on 16 vCPUs (AMD EPYC)."]}